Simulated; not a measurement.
{"formula": "HfZr3Cu2", "space_group": "P4/mmm", "property": "magnetic ground state among collinear orders", "method": {"name": "r²SCAN", "program": "dft", "known_error": "On metals with no moment on V to Ni or in an f shell in our tests, it told rightly whether a magnet has a net moment or is an antiferromagnet in 4 of 7, gave moments to 7 of 18 that have no magnetic order, and made weak magnets' moments several times too large. Its competing phases and elements may have used any of our builds. Put on one zero, their energies agreed within 0.13 meV per atom in nine of ten, but about one magnetic run in fifty ended in another state."}, "notes": ["The moments are spins alone, and a site's is that within a sphere whose radius is about 0.4 of its atom's shortest bond.", "A label such as Zr1 counts that element's sites, in the structure's order.", "The values with spin–orbit coupling rest on a further run, with no atom moved and the spins started along c. All the others leave it out.", "r²SCAN can give a metal moments that are too large, or that the real one lacks, and can choose the wrong order."], "caution": "Some of these results are doubtful; see the notes after them.", "structure": {"cell": {"a": 3.219, "c": 11.069}, "sites": [["Hf", "1a", 0, 0, 0], ["Zr", "1d", 0.5, 0.5, 0.5], ["Zr", "2h", 0.5, 0.5, 0.1955], ["Cu", "2g", 0, 0, 0.3484]], "relaxed_in": "r²SCAN", "starting_structure": "a calculated one from the Alexandria database"}, "values": {"magnetic_order": "ferromagnetic", "kind_of_order_is_decided_in_this_method": false, "net_moment_μB_per_formula_unit": 0.93, "magnetisation_T": 0.094, "site_moments_μB": {"Zr1": 0.39, "Zr2": 0.04, "Cu": 0.06}, "spin_polarisation_at_fermi_level_percent": -8, "with_spin_orbit": {"sizes_of_spin_moments_μB": {"Zr": {"from": 0.05, "to": 0.4}}, "net_spin_moment_μB_per_formula_unit": 1.0}, "without_it_on_the_same_k_points": {"sizes_of_spin_moments_μB": {"Zr": {"from": 0.06, "to": 0.4}}, "net_spin_moment_μB_per_formula_unit": 1.04}, "list_of_orders": [{"order": "parallel spins", "energy_meV_per_magnetic_atom": 0}, {"order": "spins opposed in none of the Zr1–Zr1 pairs at 3.22 Å and all at 11.07 Å", "energy_meV_per_magnetic_atom": 2.8}, {"order": "spins opposed in 1/4 of the Zr1–Zr1 pairs at 3.22 Å and none at 11.07 Å", "energy_meV_per_magnetic_atom": 15.5}, {"order": "no moments", "energy_meV_per_magnetic_atom": 34}]}, "ground_state": {"method": "r²SCAN", "program": "dft", "energy_above_hull_meV_per_atom": 59}, "notes_on_the_results": {"notes": ["By their coarse meshes of k-points, the list's energies can be several meV off.", "The polarisation is averaged over about 0.1 eV, and is negative since it favours the minority spin.", "Another structure of this formula, one from OQMD in space group P4mm, lies 59 meV per atom below the crystal.", "The magnetic order is undecided, since the lowest states are too close to rank with confidence. One of them has opposed spins and no net moment, and the values are for another.", "This is the lowest state found from eight collinear starts. The list's distances and energies, per magnetic atom, are from rougher runs with fewer k-points, on the structure relaxed from parallel spins. With the full k-points, and relaxed only where that promised a gain, the best other state lies 3.6 meV per magnetic atom higher. The atoms that count as magnetic here are 1/3 of the Zr."]}}